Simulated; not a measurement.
{"formula": "CaAuBi", "space_group": "F-43m", "property": "Seebeck coefficient against doping and temperature", "of": {"carriers": "holes"}, "method": {"name": "Boltzmann equation at a constant relaxation time, on r²SCAN's bands with spin–orbit coupling and without rVV10", "program": "The DFT code and BoltzTraP2 26.3.1", "known_error": "In our tests on six undoped semimetals at 300 K, it had the wrong sign in four, and missed the measured coefficients by 9 to 177 μV/K. In later tests with the DFT code on ScAs and WSi₂, whose bands overlap by over 1 eV, it had the right signs, and missed their small coefficients by up to 7 μV/K. Our only test on a doped crystal whose bands overlap by over 0.1 eV in r²SCAN was Cu₃SbSe₄, which is really a semiconductor, and there it missed measured coefficients by up to 340 μV/K."}, "notes": ["BoltzTraP2 interpolated the bands from 636 k-points that symmetry leaves distinct, and misses further points near the edges by about 1 meV.", "Each mass is that of one parabolic band with as many holes and the same conductivity or Seebeck coefficient. Those are of the holes alone, and count the undoped crystal's own among them.", "While one sign of carrier conducts, the coefficient depends on how the relaxation time changes with energy, and not on its length. The second set of values has scattering in proportion to the density of states, which in doped crystals missed measurements by more, nearly always falling short, and sometimes had the wrong sign. Among undoped semimetals it had the measured sign in CoSi, NbP, NbAs, TaAs and ScAs, but on r²SCAN's bands not in Fe₂VAl.", "Doping only moves the Fermi level in the static crystal's bands, which is crude at 10²¹ per cm³. Phonon drag and polarons are left out, and whether the crystal can be so doped or so heated isn't calculated."], "caution": "Some of these results are doubtful; see the notes after them.", "structure": {"cell": {"a": 6.866}, "sites": [["Ca", "4a", 0, 0, 0], ["Au", "4c", 0.25, 0.25, 0.25], ["Bi", "4b", 0.5, 0.5, 0.5]], "relaxed_in": "r²SCAN+rVV10", "starting_structure": "a measured one from the Crystallography Open Database"}, "values": {"net_doping_per_cm3": [1e+18, 1e+19, 1e+20, 1e+21], "seebeck_coefficient_microvolt_per_K": {"300 K": [-33, -34, -37, 13], "600 K": [-56, -56, -56, 25], "900 K": [-68, -68, -65, 33]}, "seebeck_coefficient_with_scattering_by_density_of_states_microvolt_per_K": {"300 K": [-22, -22, -20, -2], "600 K": [-22, -22, -16, -3], "900 K": [-16, -16, -12, -3]}, "conductivity_over_relaxation_time_1e18_per_ohm_m_s": {"300 K": [67, 66, 58, 59], "600 K": [67, 66, 59, 59], "900 K": [69, 68, 63, 59]}, "undoped_seebeck_coefficient_microvolt_per_K": {"300 K": -33, "600 K": -56, "900 K": -68}, "undoped_seebeck_coefficient_with_scattering_by_density_of_states_microvolt_per_K": {"300 K": -22, "600 K": -22, "900 K": -16}, "undoped_conductivity_over_relaxation_time_1e18_per_ohm_m_s": {"300 K": 67, "600 K": 67, "900 K": 69}, "undoped_carriers_of_each_sign_per_cm3": {"300 K": 2.4e+20, "600 K": 2.6e+20, "900 K": 2.9e+20}, "fermi_level_below_the_valence_band_top_eV": {"300 K": [0.71, 0.71, 0.74, 1.13], "600 K": [0.71, 0.72, 0.74, 1.12], "900 K": [0.73, 0.73, 0.76, 1.11]}, "conductivity_mass_in_electron_masses": {"300 K": [0.31, 0.31, 0.31, 0.48], "600 K": [0.31, 0.32, 0.32, 0.48], "900 K": [0.33, 0.33, 0.34, 0.49]}, "seebeck_mass_in_electron_masses": {"300 K": [0.32, 0.32, 0.32, 0.42], "600 K": [0.31, 0.31, 0.32, 0.43], "900 K": [0.31, 0.31, 0.32, 0.43]}, "highest_power_factor_over_relaxation_time_1e10_W_per_m_K2_s": {"300 K": 0.98, "600 K": 3.7, "900 K": 6.3}, "doping_at_that_power_factor_per_cm3": {"300 K": 9e+20, "600 K": 1e+21, "900 K": 1e+21}, "seebeck_coefficient_at_that_power_factor_microvolt_per_K": {"300 K": 14, "600 K": 25, "900 K": 33}, "overlap_of_these_bands_eV": 0.82}, "ground_state": {"method": "r²SCAN+rVV10", "program": "dft", "energy_above_hull_meV_per_atom": 0, "magnetic_order": "none"}, "notes_on_the_results": {"notes": ["The undoped crystal's own electrons and holes change the coefficient by 10 μV/K or more up to 10²⁰ per cm³ at 300 K, up to 10²⁰ at 600 K and up to 10²⁰ at 900 K, and the second set's often at heavier doping and lower temperature too. Those values, of which some even have their sign reversed, hang on the overlap, and on giving electrons and holes the same relaxation time. r²SCAN can close a real gap. HSE06 gives these bands no gap.", "The bands have an overlap of 0.82 eV, against an overlap of 0.33 eV without spin–orbit coupling. A narrow gap or an overlap can change much with the method, and these results with it.", "Within 0.3 eV of their top, the valence bands have maxima at Γ (one valley).", "If the real crystal has a gap, even HSE06 may leave it too narrow or closed, since the structure was relaxed without one, which can move the bonds that set it.", "The undoped values hang on the overlap, and the coefficient above all on the assumption that electrons and holes have the same relaxation time.", "The highest power factor is sought among the dopings of 10¹⁷ to 10²¹ per cm³ that give the coefficient the carriers' own sign, and leave the Fermi level within 0.5 eV of the overlap. At 600 and 900 K it is still rising at one of those limits. At 300, 600 and 900 K its coefficient is under 100 μV/K in size, so the carriers' own conduction of heat would leave a poor thermoelectric.", "The remaining notes are on the crystal's structure and ground state.", "Learned potentials relaxed some other structures of this formula and put them higher, and DFT didn't calculate them, so one may still be lower."]}, "run_times": {"this_property": ["r²SCAN single point, 2 runs (3 atoms): 6 s (5×5×5 k-mesh) and 13 s (14×14×14 k-mesh) on 4 vCPUs (AMD EPYC).", "r²SCAN single point with band energies, 3 runs (3 atoms, 8×8×8 k-mesh): from 7 s (bands at 9 k-points) to 13 s (bands at 299 k-points) on 4 vCPUs (AMD EPYC), summing to 31 s.", "r²SCAN+SOC single point with band energies (3 atoms, 9×9×9 k-mesh, bands at 29 k-points): 16 s on 4 vCPUs (AMD EPYC).", "r²SCAN+SOC single point with band energies, 3 runs (3 atoms, 9×9×9 k-mesh): from 12 s (bands at 143 k-points) to 21 s (bands at 245 k-points) on 16 vCPUs (AMD EPYC), summing to 47 s.", "BoltzTraP2, band interpolation and Boltzmann transport (3 atoms, 12 bands, 636 irreducible k-points): 34 s on 4 vCPUs (AMD EPYC).", "BoltzTraP2, band interpolation and search for valleys (3 atoms, 12 bands, 636 irreducible k-points): 31 s on 4 vCPUs (AMD EPYC).", "Together these used 21 vCPU-minutes."]}}